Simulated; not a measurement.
{"formula": "Tl2MnTe3O12", "space_group": "R-3m", "property": "electric field gradients and quadrupole couplings", "method": {"name": "r²SCAN", "program": "dft", "known_error": "In our tests on 74 crystals, none a known magnet or with a U, 83 quadrupole couplings lay typically 10% from the measured ones, but small ones can be far off, and in four salts with nearly degenerate d orbitals Fe's Mössbauer splittings were mostly 1.6 to 3 times too large."}, "notes": ["The gradients are for atoms at rest. Vzz is the tensor's principal value of largest size. A coupling is the size of eQVzz/h, for the isotope's tabulated quadrupole moment Q (Stone, IAEA, INDC(NDS)-0833, 2021). A site's number counts its element's sites in the structure's order.", "Spin–orbit coupling is left out, which can move the gradients at and beside Tl and Te. In our tests it moved some heavy elements' by next to nothing, and Bi's in Bi₂Se₃ by over half.", "We haven't compared a gradient at Tl with measurement, so the known error doesn't cover it.", "The gradients are those of the magnetic state, whose order, uneven filling of the orbitals or slight distortion can give a site a gradient or an asymmetry that the structure's symmetry forbids. Where it makes a site's atoms differ, the largest is given. An NQR line leaves out the hyperfine field of that order, which would split it.", "The remaining notes are on the crystal's structure and ground state.", "r²SCAN can choose the wrong magnetic order, or give one to a crystal that really has none."], "caution": "The crystal's structure or ground state is in some doubt; see the notes after the results.", "values": {"sites": {"Tl": {"Vzz_1e21_V_per_m2": 0.6, "asymmetry": 0.0}, "Mn": {"Vzz_1e21_V_per_m2": 1.48, "asymmetry": 0.0, "Vzz_axis": "along c", "isotope": "55Mn", "quadrupole_coupling_size_MHz": 11.8, "highest_NQR_line_MHz": 3.55}, "Te": {"Vzz_1e21_V_per_m2": -17.1, "asymmetry": 0.16}, "O1": {"Vzz_1e21_V_per_m2": 13.9, "asymmetry": 0.56, "isotope": "17O", "quadrupole_coupling_size_MHz": 8.58, "highest_NQR_line_MHz": 2.44}, "O2": {"Vzz_1e21_V_per_m2": 13.7, "asymmetry": 0.62, "isotope": "17O", "quadrupole_coupling_size_MHz": 8.46, "highest_NQR_line_MHz": 2.38}}}, "structure": {"cell": {"a": 7.149, "c": 17.007}, "sites": [["Tl", "6c", 0, 0, 0.365], ["Mn", "3a", 0, 0, 0], ["Te", "9d", 0.5, 0, 0.5], ["O", "18h", 0.1279, 0.8721, 0.9401], ["O", "18h", 0.1311, 0.8689, 0.1949]], "relaxed_in": "r²SCAN", "starting_structure": "a guess, made by putting other elements into another crystal's structure, and relaxing or resizing it with learned potentials"}, "ground_state": {"method": "r²SCAN", "program": "dft", "energy_above_hull_meV_per_atom": 0, "magnetic_order": "antiferromagnetic"}, "notes_on_the_results": {"notes": ["By Löwdin's projections, Mn's d orbitals hold 4.96 electrons, and dxy + dx²−y² − (dxz + dyz)/2 − dz² is +0.02, with z along the axis of Vzz. These counts move charge from anions to cations, so they compare only between sites with like neighbours, and to about 0.03 electron. A positive imbalance makes Vzz more positive, but uneven p orbitals, which aren't counted, often outweigh it.", "The remaining notes are on the crystal's structure and ground state.", "The spins lie 7.0 Å or more apart and hardly couple, so they would be paramagnetic at all but the lowest temperatures.", "Without a U, the gap in r²SCAN of a compound with moments on an open d shell can be several times too narrow."]}, "run_times": {"this_property": ["r²SCAN single point with electric field gradients (36 atoms, 98 k-points, spin-polarised): 44 s on 16 vCPUs (Intel Xeon).", "r²SCAN single point (36 atoms, 98 k-points, spin-polarised): 35 s on 16 vCPUs (Intel Xeon).", "Together these used 21 vCPU-minutes."]}}